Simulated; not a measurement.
{"material": "amorphous Si₅₀Y₃₅Al₁₅ oxynitride with 9% N", "family": "silicate, aluminate and oxynitride glasses", "design": {"Al": 15, "Mg": 0, "Sr": 0, "La": 0, "Y": 35, "Sc": 0, "Ta": 0, "Ti": 0, "nitrogen": 9}, "nominal_atomic_percent": {"Si": 18.69, "Y": 13.09, "Al": 5.61, "O": 56.98, "N": 5.63}, "method": "A learned potential (a NEP fitted to r²SCAN) cooled 16 melts of about 399 atoms from 3797 K at 7 K/ps in LAMMPS. Anions were kept from pairing in the melts, and any percentage of N in the name is of the anions. The densities and neighbours are the potential's, at 300 K, over the 16 that stayed amorphous. The mean coordination counts the anions around a cation, which lie within 2.4 Å of Al, 2.1 Å of Si and 3 Å of Y, or 0.1 Å more for nitrogen. The neighbours are counted in the same way. The rest are means over small cells, which the potential quenched faster. r²SCAN in the DFT code relaxed the atoms without spin, in a cell whose volume the potential had set, and HSE06 was run on the result. A gap lies between a cell's highest filled and lowest empty levels at Γ, so tail and defect states count. The formation energy is from the elements' crystals and O₂ and N₂ molecules, with no correction. The quench is many orders of magnitude faster than any real melt's, and the glass has no hydrogen or pores, so a deposited film may be denser or lighter. This composition may crystallise, unmix or lose nitrogen when it is really melted.", "check_against_measurements": {"summary": "This method's density was compared with 56 measurements on bulk silicate, aluminate and oxynitride glasses, of which 23 were new after the potential's last refit. It was 4% low on average and 11% low at worst, in the only glass with Ta, and a change between two glasses was off by 3.7% (root mean square). Only one glass had Ti, and every one with nitrogen also had Mg, Sr, Sc, Y or La. The number density is the same quantity over the known mean mass, so it has the same errors. No deposited film was compared, and nor was any gap, formation energy or coordination number.", "properties": {"density": {"bar": "met", "least_change_taken_as_resolved": "8%"}, "number density": {"bar": "met", "least_change_taken_as_resolved": "8%"}}}, "density_g_per_cm3": {"mean": 3.542, "standard_error": 0.012}, "atoms_per_nm3": {"mean": 75.37, "standard_error": 0.252}, "mean_coordination": {"mean": 4.94, "standard_error": 0.008}, "formation_energy_ev_per_atom": {"mean": -3.067, "standard_error": 0.009}, "r2scan_gap_ev": {"mean": 4.1, "standard_error": 0.1}, "hse06_gap_ev": {"mean": 5.051, "standard_error": 0.118}, "each_glass_density_g_per_cm3": [3.582, 3.475, 3.517, 3.571, 3.553, 3.562, 3.569, 3.503, 3.569, 3.605, 3.521, 3.451, 3.469, 3.556, 3.608, 3.559], "neighbours": {"Al": {"O": {"number": 3.83, "distance_angstrom": 1.796}, "N": {"number": 0.358, "distance_angstrom": 1.875}}, "Si": {"O": {"number": 3.391, "distance_angstrom": 1.641}, "N": {"number": 0.616, "distance_angstrom": 1.707}}, "Y": {"O": {"number": 6.151, "distance_angstrom": 2.378}, "N": {"number": 0.446, "distance_angstrom": 2.498}}}, "small_cells": {"asked": 6, "relaxed": 6, "with_hse06": 6, "whose_relaxation_ended_early": 0, "with_crystalline_order": 0}, "run_times": ["a learned potential's quench at 7 K/ps in LAMMPS, 4 melts to a run, 4 runs (396 to 401 atoms): 3,688 to 3,848 s each on 4 vCPUs (AMD EPYC).", "a learned potential's quench of 6 small cells in LAMMPS (78 atoms): 230 s on 4 vCPUs (AMD EPYC).", "r²SCAN relaxation, 6 runs (78 to 83 atoms): 21 to 79 s each on 16 vCPUs (AMD EPYC, Intel Xeon).", "r²SCAN single point, 6 runs (78 to 83 atoms): 7 to 13 s each on 16 vCPUs (AMD EPYC, Intel Xeon).", "HSE06 single point, 6 runs (78 to 83 atoms): 13 to 23 s each on 16 vCPUs (AMD EPYC, Intel Xeon)."]}